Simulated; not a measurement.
{"formula": "B2O3", "space_group": "Cmc2_1", "property": "second-order optical susceptibility", "method": {"name": "r²SCAN perturbation theory to third order, for the electrons at low frequency with the ions held", "program": "The DFT code, with our own scripts for the figures over directions", "known_error": "In our tests on 17 crystals with gaps over 1.5 eV in r²SCAN, a main entry was typically 15% from the one measured with infrared light and at worst 3 times it, in NaNO₂, and small entries were far rougher."}, "notes": ["The response has local fields but no excitons, and keeps r²SCAN's own gap, which is about 9.4 eV on its k-mesh, though a mesh can miss the band edges.", "d is half of χ⁽²⁾, in Voigt's notation with x, y and z along a, b and c. Symmetry, and Kleinman's at low frequency, gives the entries that aren't listed, and all change sign in the inverted crystal.", "A powder's d is Kurtz and Perry's root mean square over orientations, which ignores phase matching. The largest d is a size, without its sign.", "Miller's ratio is the powder's d over the cube of the mean linear susceptibility.", "The remaining notes are on the crystal's structure and ground state.", "The measured crystal that matches it was made under high pressure, and may be only metastable at normal pressure.", "A real form can lie above another if it is made at high pressure or temperature. DFT can also misrank two forms, as r²SCAN puts rutile above anatase, and hcp Co above bcc.", "The gap in r²SCAN is typically 20 to 30% too narrow, by our tests."], "caution": "The crystal's structure or ground state is in some doubt; see the notes after the results.", "structure": {"cell": {"a": 7.809, "b": 4.617, "c": 4.132}, "sites": [["B", "8b", 0.1651, 0.1591, 0], ["O", "4a", 0, 0.2453, 0.9325], ["O", "8b", 0.2091, 0.1304, 0.3505]], "relaxed_in": "r²SCAN", "starting_structure": "a measured one from the Crystallography Open Database"}, "values": {"powder_d_pm_per_V": 0.67, "largest_d_with_pump_and_harmonic_polarised_alike_pm_per_V": 0.99, "light_polarised_for_that_d": "along c", "d_pm_per_V": {"d33": 0.99, "d31": -0.73, "d32": -0.6}, "refractive_indices_for_light_polarised": {"along a": 1.716, "along b": 1.686, "along c": 1.699}, "miller_ratio_pm_per_V": 0.098}, "measured": ["Measured on B2O3 (B2O3-I (trigonal), P3121): refractive index 1.653 (single crystal, at 589 nm, in the basal plane, immersion).", "Measured on B2O3 (B2O3-I (trigonal), P3121): refractive index 1.632 (single crystal, at 589 nm, along c, immersion).", "Measured on B2O3 (phase not stated): refractive index 1.648 (at 589 nm, in the basal plane)."], "ground_state": {"method": "r²SCAN", "program": "dft", "energy_above_hull_meV_per_atom": 11, "magnetic_order": "none"}, "notes_on_the_results": {"notes": ["The remaining notes are on the crystal's structure and ground state.", "The crystal lies 11 meV per atom above another structure of this formula, a measured one (COD 1510796) in space group P3_121."]}, "run_times": {"this_property": ["r²SCAN DFPT Raman tensors and χ⁽²⁾ with their ground state (10 atoms, 4×4×4 k-mesh, 5×5×5 k-mesh for the density and further k-points of its own for the field's response): 13 s on 16 vCPUs (AMD EPYC)."]}}